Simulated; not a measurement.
{"formula": "SrMg3Zn3", "space_group": "P6_3/m", "property": "electric field gradients and quadrupole couplings", "method": {"name": "r²SCAN", "program": "dft", "known_error": "In our tests on 74 crystals, 83 quadrupole couplings of various elements lay typically 10% from the measured ones, and within 25% four times in five, though small ones can be far off."}, "notes": ["The gradients are for atoms at rest. Vzz is the tensor's principal value of largest size. A coupling is the size of eQVzz/h, for the isotope's tabulated quadrupole moment Q (Stone, IAEA, INDC(NDS)-0833, 2021)."], "caution": "Some of these results are doubtful; see the notes after them.", "structure": {"cell": {"a": 8.761, "c": 4.652}, "sites": [["Sr", "2c", "1/3", "2/3", 0.25], ["Mg", "6h", 0.2606, 0.0334, 0.25], ["Zn", "6h", 0.4589, 0.4008, 0.25]], "relaxed_in": "r²SCAN", "starting_structure": "a calculated one from the Alexandria database"}, "values": {"sites": {"Sr": {"Vzz_1e21_V_per_m2": -1.59, "asymmetry": 0.0, "isotope": "87Sr", "quadrupole_coupling_size_MHz": 11.7, "highest_NQR_line_MHz": 1.95}, "Mg": {"Vzz_1e21_V_per_m2": 0.41, "asymmetry": 0.14, "isotope": "25Mg", "quadrupole_coupling_size_MHz": 1.99, "highest_NQR_line_MHz": 0.594}, "Zn": {"Vzz_1e21_V_per_m2": 6.63, "asymmetry": 0.46, "Vzz_axis": "at right angles to c", "isotope": "67Zn", "quadrupole_coupling_size_MHz": 19.6, "highest_NQR_line_MHz": 5.65}}}, "ground_state": {"method": "r²SCAN", "program": "dft", "energy_above_hull_meV_per_atom": 98, "magnetic_order": "none"}, "notes_on_the_results": {"notes": ["At Sr and Mg, a coarser mesh of k-points may change the gradient by up to a quarter, or by 0.04 × 10²¹ V/m² where it is small."]}, "run_times": {"this_property": ["r²SCAN single point with electric field gradients, 2 runs (14 atoms): 18 s (396 k-points) and 36 s (896 k-points) on 16 vCPUs (Intel Xeon)."]}}